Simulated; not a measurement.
{"formula": "RbNpH2Br8", "space_group": "P-1", "property": "magnetic ground state among collinear orders", "method": {"name": "r²SCAN+rVV10", "program": "dft", "known_error": "On compounds of Ce, Yb and the actinides in our tests, it told rightly whether a magnet has a net moment or is an antiferromagnet in 29 of 41, and gave moments to 30 of 43 that have no magnetic order."}, "notes": ["The moments are spins alone, and a site's is that within a sphere whose radius is about 0.4 of its atom's shortest bond.", "A label such as Br1 counts that element's sites, in the structure's order.", "The values with spin–orbit coupling rest on a further run, with no atom moved and the spins started along c. All the others leave it out. A small change in an actinide's spin doesn't show that the coupling matters little.", "A partly filled 5f shell has several states in r²SCAN, and a calculation can end in one that is up to 0.1 eV per atom above the lowest, with another gap and another ranking of the magnetic orders.", "The moments on neptunium are the spins alone, without the orbital moment, which opposes the spin and is usually as large or larger. The real moments on neptunium, and their order, may be quite different, or they may vanish.", "r²SCAN puts the filled 5f levels of neptunium too high and the empty ones too low, so the real gap may be much wider than r²SCAN's, as it was by 1.5 to 2 eV in our tests of three dioxides."], "caution": "Some of these results are doubtful; see the notes after them.", "values": {"magnetic_order": "antiferromagnetic", "kind_of_order_is_decided_in_this_method": true, "net_moment_μB_per_formula_unit": 0.0, "site_moments_μB": {"Np": [2.37, -2.37], "Br1": [0.07, -0.07], "Br2": [0.09, -0.09], "Br3": [0.05, -0.05]}, "with_spin_orbit": {"sizes_of_spin_moments_μB": {"Np": 2.16}}, "without_it_on_the_same_k_points": {"sizes_of_spin_moments_μB": {"Np": 2.37}}}, "structure": {"cell": {"a": 6.711, "b": 6.581, "c": 9.505, "alpha": 80.18, "beta": 75.21, "gamma": 78.04}, "sites": [["Rb", "1a", 0, 0, 0], ["Np", "1b", 0, 0, 0.5], ["H", "2i", 0.2901, 0.5525, 0.7312], ["Br", "2i", 0.2567, 0.09, 0.6462], ["Br", "2i", 0.2447, 0.6303, 0.4643], ["Br", "2i", 0.2277, 0.1613, 0.2425], ["Br", "2i", 0.2991, 0.4938, 0.8827]], "relaxed_in": "r²SCAN+rVV10", "starting_structure": "a calculated one from the Alexandria database"}, "ground_state": {"method": "r²SCAN+rVV10", "program": "dft", "energy_above_hull_meV_per_atom": 43}, "notes_on_the_results": {"notes": ["By their coarse meshes of k-points, the list's energies can be several meV off.", "The crystal's relaxation moved far from the starting structure.", "Spins are parallel out to 6.58 Å, and opposed in all of the Np–Np pairs at 6.71 Å and in all at 8.37 Å. The spins form alternating (101) layers, 5.9 Å apart. With its spins parallel, the net moment is 2.00 μB per formula unit, which counts the spin outside the spheres too.", "This is the lowest state found from 13 collinear starts. The list's distances and energies, per Np, are from rougher runs with fewer k-points, on the structure relaxed from parallel spins. With the two compared states relaxed and with the full k-points, this state lies 1.2 meV per Np below parallel spins. The list leaves out further states, from −5.8 up."]}}